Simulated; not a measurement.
{"formula": "VOF", "space_group": "Pmn2_1", "property": "piezoelectric response", "method": {"name": "r²SCAN+U (U = 1 eV on V), from the Berry phases and stresses of strained cells, the Born charges and the vibrations at Γ, at 0 K", "program": "dft", "known_error": "In our tests of r²SCAN on three crystals like wurtzite, d₃₃ was 2 to 20% from the measured one, and a soft crystal's coefficients, or those whose electrons' and atoms' parts largely cancel, can be much further off; none of those tests was on a magnet."}, "notes": ["The remaining notes are on the crystal's structure and ground state.", "In our tests on oxides, the gap in r²SCAN with a U missed measured ones by 0.5 eV on average, and was about as often too wide as too narrow.", "r²SCAN+U can choose the wrong magnetic order, or give one to a crystal that really has none."], "values": {"largest_longitudinal_e_C_per_m2": null, "largest_longitudinal_d_pC_per_N": null, "largest_shear_d_pC_per_N": null, "size_of_hydrostatic_d_pC_per_N": null, "largest_longitudinal_g_mV_m_per_N": null, "largest_thickness_coupling_k2_percent": null, "largest_shear_thickness_coupling_k2_percent": null, "largest_clamped_film_e31f_C_per_m2": null, "largest_harvesting_figure_GPa": null, "e_C_per_m2": null, "d_pC_per_N": null}, "structure": {"cell": {"a": 9.236, "b": 4.639, "c": 4.62}, "sites": [["V", "2a", 0, 0.2274, 0], ["V", "4b", 0.1673, 0.7199, 0.4295], ["O", "2a", 0, 0.926, 0.2683], ["O", "4b", 0.1674, 0.4322, 0.1459], ["F", "2a", 0, 0.5164, 0.6496], ["F", "4b", 0.166, 0.0423, 0.7502]], "relaxed_in": "r²SCAN+U (U = 1 eV on V)", "starting_structure": "a calculated one from the Materials Project"}, "ground_state": {"method": "r²SCAN+U", "program": "dft", "energy_above_hull_meV_per_atom": 8, "magnetic_order": "ferromagnetic"}, "notes_on_the_results": {"notes": ["No reliable coefficients were found. A vibration at Γ is imaginary, at 83i cm⁻¹, so in r²SCAN+U the crystal would distort, unless zero-point motion or heat holds it. The response to a strain is given only at a minimum. That vibration's kinetic energy is 38% V, 31% F and 31% O. Moving the atoms along the vibration at 83i cm⁻¹ would lower the space group to Pc.", "The remaining notes are on the crystal's structure and ground state.", "The crystal lies 8 meV per atom above another structure of this formula, one from our own calculations in space group Pmn2_1 too but with its atoms arranged differently."]}, "run_times": {"this_property": ["r²SCAN+U finite-difference Γ-point phonons with their ground state (18 atoms, 180 k-points, spin-polarised): 19 min on 16 vCPUs (Intel Xeon).", "r²SCAN+U single point with Berry-phase polarisation, 31 runs (18 atoms, 256 k-points, spin-polarised): 32 s to 2.0 min each on 16 vCPUs, summing to 39 min.", "HSE06 single point (18 atoms, 48 k-points, spin-polarised): 4.3 min on 16 vCPUs (Intel Xeon).", "HSE06 DFPT permittivity and Born charges with their ground state (18 atoms, 48 k-points, further k-points of its own for the field's response, spin-polarised): 4.1 min on 32 vCPUs (Intel Xeon).", "Together these used 19 vCPU-hours."]}}